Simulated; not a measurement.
{"series": "A molecule breaks one of a surface atom's bonds (the etchant: HCl; the proton's relay: none; the surface: bare α-quartz SiO₂(0001), closed by siloxane bridges; the site: 1; the atom's end groups at first: none; the kind of bond: one to the solid; the earlier steps' gas: HF)", "what_changes": "the number of earlier steps on that atom", "about": "These values are gathered from the members' own records, and the series may have further members that aren't given here. A pair of members is compared in the methods that have both. The methods disagree on it if two put it in opposite orders, each by more than any stated margin, and it's otherwise too close to tell if one is within that margin. Signs are counted likewise. A percentage is null where the mean size is within the margin. Agreement between methods doesn't show that they're right.", "quantities": [{"quantity": "the barrier from the lowest earlier minimum on the surface to the saddle, in eV"}, {"quantity": "the largest rise on the whole way from the reactants to the products, any desorption included, in eV"}, {"quantity": "the saddle's energy from the gas, in eV"}, {"quantity": "the adsorption energy, in eV", "methods_and_checks": ["Plane-wave PAW DFT on slabs in VASP 6.6.1, with no zero-point terms. A learned potential proposed the structures, r²SCAN+rVV10 converged them, and any other method is a single point on those. Where 17 saddles from the same search were set against experiments, mostly for small molecules on silicon and metals, r²SCAN+rVV10's energy from the gas was off by 0.38 eV on average (70% of their mean size), and too low in 16. Against seven measured activation energies of eliminations from silanes, halodisilanes and germanes in the gas, r²SCAN+rVV10 with zero-point terms was off by 0.18 eV on average (8%), and missed our mark on the changes between like reactions (0.28 eV off, or about 100% of their mean size). On those molecules ωB97M-V (7%) and CCSD(T) (5%) met our marks. The highest step of one atom's removal didn't predict the measured activation energies of eight whole etches of Si and SiO₂, and missed our mark. Three of those, all by halogens or their atoms, had a stage for which no path to a stable product was found, and the other five were off by 0.8 eV on average (about 80%). These checks, and any counts of repeated searches, are from calculations in our DFT code, another code. The quickest 26 of 28 steps that were searched afresh in both codes had the same sort of outcome, though in one a search found only a part of the path. Their r²SCAN+rVV10 barriers and other energies differed by a mean 0.018 eV (under 2%), and by at most 0.05 eV but for two reaction energies (0.13 and 0.28 eV), whose searches probably found different products. The other 2 weren't compared. RPBE has no dispersion term, so can put a state that dispersion binds, as it does a large adsorbed molecule, far too high. The methods' agreement is therefore also counted without it. A value “on a cluster” is a hybrid's on the slab, corrected to the named method on a cluster that is cut from it, and so isn't independent of that hybrid's."], "agreement": {"margin": 0.03, "all methods but CCSD(T) on a cluster and RPBE and ωB97M-V on a cluster": {"on_each_pair's_order": {"agree": 0, "disagree": 0, "too_close_to_tell": 6}}, "all methods": {"on_each_pair's_order": {"agree": 0, "disagree": 0, "too_close_to_tell": 6}}, "HSE06-D3(BJ) against r²SCAN+rVV10": {"on_each_pair's_order": {"agree": 0, "disagree": 0, "too_close_to_tell": 6}, "mean_difference": -0.015, "mean_absolute_difference_as_percent_of_the_mean_size": 6.5}, "rev-vdW-DF2 against r²SCAN+rVV10": {"on_each_pair's_order": {"agree": 0, "disagree": 0, "too_close_to_tell": 6}, "mean_difference": 0.0175, "mean_absolute_difference_as_percent_of_the_mean_size": 7.5}, "CCSD(T) on a cluster against r²SCAN+rVV10": {"on_each_pair's_order": {"agree": 0, "disagree": 0, "too_close_to_tell": 6}, "mean_difference": 0.0025, "mean_absolute_difference_as_percent_of_the_mean_size": 3.2}, "RPBE against r²SCAN+rVV10": {"on_each_pair's_order": {"agree": 0, "disagree": 0, "too_close_to_tell": 6}, "mean_difference": 0.285, "mean_absolute_difference_as_percent_of_the_mean_size": 122.6}, "ωB97M-V on a cluster against r²SCAN+rVV10": {"on_each_pair's_order": {"agree": 0, "disagree": 0, "too_close_to_tell": 6}, "mean_difference": -0.0025, "mean_absolute_difference_as_percent_of_the_mean_size": 3.2}}}, {"quantity": "the reaction energy, in eV", "methods_and_checks": ["Plane-wave PAW DFT on slabs in VASP 6.6.1, with no zero-point terms. A learned potential proposed the structures, r²SCAN+rVV10 converged them, and any other method is a single point on those. Where 17 saddles from the same search were set against experiments, mostly for small molecules on silicon and metals, r²SCAN+rVV10's energy from the gas was off by 0.38 eV on average (70% of their mean size), and too low in 16. Against seven measured activation energies of eliminations from silanes, halodisilanes and germanes in the gas, r²SCAN+rVV10 with zero-point terms was off by 0.18 eV on average (8%), and missed our mark on the changes between like reactions (0.28 eV off, or about 100% of their mean size). On those molecules ωB97M-V (7%) and CCSD(T) (5%) met our marks. The highest step of one atom's removal didn't predict the measured activation energies of eight whole etches of Si and SiO₂, and missed our mark. Three of those, all by halogens or their atoms, had a stage for which no path to a stable product was found, and the other five were off by 0.8 eV on average (about 80%). These checks, and any counts of repeated searches, are from calculations in our DFT code, another code. The quickest 26 of 28 steps that were searched afresh in both codes had the same sort of outcome, though in one a search found only a part of the path. Their r²SCAN+rVV10 barriers and other energies differed by a mean 0.018 eV (under 2%), and by at most 0.05 eV but for two reaction energies (0.13 and 0.28 eV), whose searches probably found different products. The other 2 weren't compared. RPBE has no dispersion term, so can put a state that dispersion binds, as it does a large adsorbed molecule, far too high. The methods' agreement is therefore also counted without it. A value “on a cluster” is a hybrid's on the slab, corrected to the named method on a cluster that is cut from it, and so isn't independent of that hybrid's."], "agreement": {"margin": 0.03, "all methods but CCSD(T) on a cluster and RPBE and ωB97M-V on a cluster": {"on_each_pair's_order": {"agree": 5, "disagree": 0, "too_close_to_tell": 1}}, "all methods": {"on_each_pair's_order": {"agree": 4, "disagree": 2}}, "HSE06-D3(BJ) against r²SCAN+rVV10": {"on_each_pair's_order": {"agree": 6, "disagree": 0}, "mean_difference": 0.0075, "mean_absolute_difference_as_percent_of_the_mean_size": 4.8}, "rev-vdW-DF2 against r²SCAN+rVV10": {"on_each_pair's_order": {"agree": 5, "disagree": 0, "too_close_to_tell": 1}, "mean_difference": -0.0275, "mean_absolute_difference_as_percent_of_the_mean_size": 10.5}, "RPBE against r²SCAN+rVV10": {"on_each_pair's_order": {"agree": 4, "disagree": 2}, "mean_difference": 0.0875, "mean_absolute_difference_as_percent_of_the_mean_size": 105.7}}}]}